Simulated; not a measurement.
{"formula": "PbBiO2Cl", "space_group": "Cmcm", "property": "phonon spectrum", "method": {"name": "harmonic phonons by finite displacements in r²SCAN", "program": "The DFT code for the forces and phonopy 4.13 for the interpolation, with our own scripts for the force constants and sums", "known_error": "In our tests of r²SCAN on insulators without moments, the highest optical frequency at Γ, without any longitudinal shift, was typically 1.3% from the measured one (91 crystals) and the entropy at 298 K 1.2% (62), with nine in ten within about 6 and 4%, but one soft polar mode was 30% too low."}, "notes": ["The force constants are from frozen waves at 6 distinct wavevectors, on a superlattice that is at least 11 Å across.", "The LO–TO splitting is from Born charges and ε∞ found by perturbation theory with r²SCAN.", "The optical frequencies at Γ are without the shift of the longitudinal modes.", "The sums over the modes are given whether or not the crystal survives to each temperature, and leave out anharmonicity and thermal expansion.", "An instability between the calculated wavevectors could be missed, as could a weak one to a uniform strain.", "The Debye temperature is that of a Debye spectrum with the same mean frequency, and can lie far from the usual one, which rests on the sound waves.", "The dispersion's lines are in the reciprocal axes of the conventional cell, and run from Γ up to the wave that doubles the primitive cell. A point with * is interpolated, which is least sure for the lowest branches, and can make a real mode imaginary. At ζ = 0 the longitudinal modes have their shift for that direction.", "Wavevectors q are in the reciprocal axes of the conventional cell. After ≡ comes the shortest equivalent one.", "The vibrations are calculated without spin–orbit coupling, which can shift them with such heavy atoms.", "The remaining notes are on the crystal's structure and ground state.", "With spin–orbit coupling a gap in r²SCAN is usually too narrow, so it needn't be nearer the real one than the gap without."], "values": {"has_imaginary_modes": false, "highest_frequency_cm-1": 561, "optical_frequencies_at_gamma_cm-1": [68, 71, 72, 81, 82, 88, 90, 95, 104, 109, 110, 122, 133, 161, 161, 208, 226, 248, 268, 296, 301, 396, 414, 434, 445, 507, 540], "highest_longitudinal_frequency_at_gamma_cm-1": 561, "frequencies_at_zone_boundary_cm-1": {"q = (1, 0, 0) ≡ (0, 1, 0)": [22, 22, 52, 69, 72, 73, 81, 91, 92, 100, 102, 104, 114, 116, 131, 135, 161, 169, 208, 227, 245, 268, 296, 301, 396, 434, 445, 449, 521, 554], "q = (0, 0, 1/2)": [42, 42, 45, 45, 77, 77, 88, 88, 90, 90, 101, 101, 110, 110, 131, 131, 154, 154, 255, 255, 308, 308, 340, 340, 402, 402, 479, 479, 509, 509], "q = (1/2, 1/2, 0)": [44, 44, 46, 46, 74, 79, 83, 91, 94, 94, 98, 106, 108, 115, 123, 130, 149, 158, 176, 265, 298, 333, 341, 349, 393, 423, 445, 454, 499, 534], "q = (1, 0, 1/2) ≡ (0, 1, 1/2)": [47, 47, 52, 52, 77, 77, 90, 90, 96, 96, 99, 99, 107, 107, 120, 120, 151, 151, 253, 253, 308, 308, 345, 345, 402, 402, 462, 462, 507, 507], "q = (1/2, 1/2, 1/2)": [58, 58, 62, 62, 66, 66, 69, 69, 87, 87, 108, 108, 116, 116, 131, 131, 155, 155, 314, 314, 322, 322, 378, 378, 422, 422, 428, 428, 487, 487]}, "dispersion_cm-1": {"(ζ, 0, 0)": {"ζ = 0": [0, 0, 0, 68, 71, 72, 81, 82, 90, 95, 104, 109, 110, 121, 122, 148, 161, 161, 208, 226, 248, 268, 296, 397, 414, 434, 445, 459, 507, 540], "ζ = 1/2*": [42, 43, 47, 49, 73, 76, 86, 91, 92, 96, 96, 105, 110, 112, 124, 131, 149, 158, 176, 265, 298, 333, 337, 354, 393, 423, 443, 455, 502, 532], "ζ = 1": [22, 22, 52, 69, 72, 73, 81, 91, 92, 100, 102, 104, 114, 116, 131, 135, 161, 169, 208, 227, 245, 268, 296, 301, 396, 434, 445, 449, 521, 554]}, "(0, ζ, 0)": {"ζ = 0": [0, 0, 0, 68, 71, 72, 81, 87, 90, 95, 104, 109, 109, 122, 133, 150, 161, 161, 208, 226, 248, 268, 296, 301, 397, 434, 445, 455, 507, 561], "ζ = 1/2*": [15, 16, 35, 69, 71, 73, 81, 90, 94, 96, 97, 110, 112, 118, 132, 141, 161, 166, 208, 227, 247, 268, 296, 300, 396, 434, 445, 452, 514, 558], "ζ = 1": [22, 22, 52, 69, 72, 73, 81, 91, 92, 100, 102, 104, 114, 116, 131, 135, 161, 169, 208, 227, 245, 268, 296, 301, 396, 434, 445, 449, 521, 554]}, "(0, 0, ζ)": {"ζ = 0": [0, 0, 0, 68, 71, 72, 81, 82, 87, 90, 104, 109, 110, 122, 132, 133, 161, 161, 208, 241, 248, 268, 301, 397, 414, 434, 445, 464, 507, 540], "ζ = 1/4*": [22, 23, 56, 62, 65, 74, 83, 84, 85, 89, 103, 106, 106, 125, 125, 133, 155, 160, 241, 247, 278, 292, 295, 389, 396, 424, 460, 474, 503, 531], "ζ = 1/2": [42, 42, 45, 45, 77, 77, 88, 88, 90, 90, 101, 101, 110, 110, 131, 131, 154, 154, 255, 255, 308, 308, 340, 340, 402, 402, 479, 479, 509, 509]}}, "density_of_states": {"bin_width_cm-1": 40, "percent_of_modes": [3, 19, 25, 12, 1, 1, 4, 7, 4, 5, 6, 5, 5, 2]}, "mean_frequency_cm-1": 208, "mean_frequency_by_element_cm-1": {"Pb": 82, "Bi": 111, "O": 369, "Cl": 108}, "debye_temperature_of_the_mean_frequency_K": 399, "widest_gap_cm-1": 7, "branch_groups": [{"branches": 18, "range_cm-1": [0, 169], "kinetic_energy_percent": {"Pb": 33, "Cl": 33, "Bi": 32}}, {"branches": 12, "range_cm-1": [176, 561], "kinetic_energy_percent": {"O": 96}}], "zero_point_energy_meV_per_atom": 38.7, "vibrational_free_energy_meV_per_atom": {"50 K": 38, "100 K": 33, "200 K": 12, "298 K": -18, "600 K": -152, "1000 K": -387}, "vibrational_entropy_J_per_K_mol_atoms": {"50 K": 5.3, "100 K": 13.4, "200 K": 25.3, "298 K": 33.8, "600 K": 50.1, "1000 K": 62.6}, "isochoric_heat_capacity_J_per_K_mol_atoms": {"50 K": 8.7, "100 K": 14.4, "200 K": 19.9, "298 K": 22.2, "600 K": 24.2, "1000 K": 24.7}, "isochoric_specific_heat_at_298_K_J_per_g_K": 0.23, "mean_on_site_force_constant_N_per_m": {"Pb": 105, "Bi": 218, "O": 139, "Cl": 27}, "rms_displacement_along_one_axis_at_298_K_Å": {"Pb": 0.1, "Bi": 0.092, "O": 0.101, "Cl": 0.146}, "rms_displacement_along_one_axis_at_0_K_Å": {"Pb": 0.035, "Bi": 0.032, "O": 0.059, "Cl": 0.068}, "rms_displacement_by_axis_at_298_K_Å": {"Pb": {"a": 0.1, "b": 0.099, "c": 0.1}, "Bi": {"a": 0.095, "b": 0.092, "c": 0.088}, "O": {"a": 0.094, "b": 0.115, "c": 0.093}, "Cl": {"a": 0.141, "b": 0.162, "c": 0.134}}}, "structure": {"cell": {"a": 5.649, "b": 12.501, "c": 5.592}, "sites": [["Pb", "4c", 0, 0.1064, 0.25], ["Bi", "4c", 0, 0.4118, 0.25], ["O", "8e", 0.2634, 0, 0], ["Cl", "4c", 0, 0.7549, 0.25]], "relaxed_in": "r²SCAN", "starting_structure": "a measured one from the Crystallography Open Database"}, "ground_state": {"method": "r²SCAN", "program": "dft", "energy_above_hull_meV_per_atom": 0, "magnetic_order": "none"}, "notes_on_the_results": {"notes": ["The zone's boundary is listed only where a wave doubles the cell. The softest mode there has 50% of its kinetic energy on Pb and 45% on Bi, and moves the atoms mostly along a.", "The remaining notes are on the crystal's structure and ground state.", "Without spin–orbit coupling, a wide gap in r²SCAN of an oxide of Bi is typically within about 10% of the measured edge of absorption."]}, "run_times": {"this_property": ["r²SCAN single point, 11 runs (10 atoms, 128 k-points): 11 to 35 s each on 4 vCPUs (AMD EPYC), summing to 4.0 min.", "r²SCAN single point, 32 runs (20 atoms, 64 k-points): 13 to 22 s each on 16 vCPUs (AMD EPYC), summing to 9.9 min.", "r²SCAN DFPT permittivity and Born charges with their ground state (10 atoms, 96 k-points, further k-points of its own for the field's response): 30 s on 16 vCPUs (Intel Xeon).", "phonopy, phonon spectrum and thermal properties from given force constants (10 atoms): 3 s on 4 vCPUs (AMD EPYC).", "phonopy, phonon density of states from given force constants (10 atoms): 2 s on 4 vCPUs (AMD EPYC).", "phonopy, phonon dispersion from given force constants (10 atoms): 1 s on 4 vCPUs (AMD EPYC).", "Together these used 3.0 vCPU-hours."]}}